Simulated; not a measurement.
{"formula": "Ag3NbI2F6", "space_group": "C2/m", "property": "electric field gradients and quadrupole couplings", "method": {"name": "r²SCAN", "program": "dft", "known_error": "In our tests on 74 crystals, 83 quadrupole couplings of various elements lay typically 10% from the measured ones, and within 25% four times in five, though small ones can be far off."}, "notes": ["The gradients are for atoms at rest. Vzz is the tensor's principal value of largest size. A coupling is the size of eQVzz/h, for the isotope's tabulated quadrupole moment Q (Stone, IAEA, INDC(NDS)-0833, 2021). A site's number counts its element's sites in the structure's order.", "Spin–orbit coupling is left out, which can move the gradients at and beside I. In our tests it moved some heavy elements' by next to nothing, and Bi's in Bi₂Se₃ by over half.", "The remaining notes are on the crystal's structure and ground state.", "r²SCAN puts Cu's and Ag's filled d levels too high, so such a compound's gap is typically 1 to 2 eV too narrow, and can close."], "structure": {"cell": {"a": 14.215, "b": 7.367, "c": 4.847, "beta": 92.48}, "sites": [["Ag", "2a", 0, 0, 0], ["Ag", "4f", 0.25, 0.25, 0.5], ["Nb", "2d", 0, 0.5, 0.5], ["I", "4i", 0.1884, 0, 0.1261], ["F", "4i", 0.388, 0, 0.7033], ["F", "8j", 0.0544, 0.3149, 0.7315]], "relaxed_in": "r²SCAN", "starting_structure": "a calculated one from the Alexandria database"}, "values": {"sites": {"Ag1": {"Vzz_1e21_V_per_m2": -12.1, "asymmetry": 0.49}, "Ag2": {"Vzz_1e21_V_per_m2": -13.4, "asymmetry": 0.19}, "Nb": {"Vzz_1e21_V_per_m2": 2.46, "asymmetry": 0.04, "isotope": "93Nb", "quadrupole_coupling_size_MHz": 19.0, "highest_NQR_line_MHz": 3.17}, "I": {"Vzz_1e21_V_per_m2": 20.9, "asymmetry": 0.71, "Vzz_axis": "at 46° to its shortest bond (to Ag)", "isotope": "127I", "quadrupole_coupling_size_MHz": 347, "highest_NQR_line_MHz": 96.4}, "F1": {"Vzz_1e21_V_per_m2": 2.97, "asymmetry": 0.05}, "F2": {"Vzz_1e21_V_per_m2": 3.43, "asymmetry": 0.32}}}, "ground_state": {"method": "r²SCAN", "program": "dft", "energy_above_hull_meV_per_atom": 3, "magnetic_order": "none"}, "notes_on_the_results": {"notes": ["By Löwdin's projections, I's p orbital along the axis of Vzz holds 1.71 electrons, and the two across it 1.83 each on average. These counts move charge from anions to cations, so they compare only between sites with like neighbours, and to about 0.03 electron. In our tests an imbalance of under 0.2 electron followed the gradient poorly."]}, "run_times": {"this_property": ["r²SCAN single point with electric field gradients (12 atoms, 144 k-points): 24 s on 4 vCPUs (Intel Xeon).", "r²SCAN single point (12 atoms, 144 k-points): 40 s on 4 vCPUs (Intel Xeon).", "Together these used 4.3 vCPU-minutes."]}}